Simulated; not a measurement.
{"formula": "Ca5Al2P6", "space_group": "Pbam", "property": "point defect", "of": {"defect": "As on P's site", "site": ["P", "4h", 0.1594, 0.1008, 0.5]}, "method": {"name": "r²SCAN supercell at one k-point, searched from several starting structures in PBEsol, corrected for its size, and set against HSE06's band edges", "program": "VASP 6.6.1, with our DFT code for the band edges and the permittivity, and pydefect 0.10.1 for the correction"}, "notes": ["An electron that might trap itself beside it wasn't sought. Only the nearest neighbours are listed, so longer bonds may be left out."], "caution": "Some of these results are doubtful; see the notes after them.", "values": {"stable_charges": null, "transition_levels": null, "formation_energy_with_fermi_level_at_valence_band_top_eV": null, "formation_energy_with_fermi_level_in_mid_gap_eV": null}, "structure": {"cell": {"a": 11.111, "b": 12.765, "c": 4.026}, "sites": [["Ca", "2a", 0, 0, 0], ["Ca", "4g", 0.0891, 0.2536, 0], ["Ca", "4g", 0.1782, 0.5101, 0], ["Al", "4h", 0.1707, 0.7115, 0.5], ["P", "4g", 0.1592, 0.8134, 0], ["P", "4h", 0.0139, 0.4121, 0.5], ["P", "4h", 0.1594, 0.1008, 0.5]], "relaxed_in": "r²SCAN", "starting_structure": "a calculated one from the Alexandria database"}, "ground_state": {"method": "r²SCAN", "program": "our DFT code", "energy_above_hull_meV_per_atom": 12, "magnetic_order": "none"}, "notes_on_the_results": {"notes": ["Charges from +2 to −2 were calculated, in a supercell of 78 atoms whose images lie 11.1 Å apart. There, at one mean-value k-point, away from Γ, VASP relaxed 18 defect structures with PBEsol, and then, with r²SCAN, the best at each charge that the defect held. A relaxation stops, often at its first step in the second functional, once it is predicted to gain under 4 meV more in the first or 8 meV in the second, and that gain is counted. One that runs out of steps may have up to 50 meV left. The size correction (after Kumagai and Oba) uses a static permittivity of 14.8 to 16.6 by axis. Of three sites it is on the one that is lowest at a charge of 0, by 0.00 and 0.01 eV in PBEsol. Its other charges were started only there, and on another site its levels may differ.", "The band edges are HSE06's, by our DFT code, 1.2 eV apart. Aligned by the mean electrostatic potential, HSE06's valence-band top lies 0.26 eV below r²SCAN's, and its conduction-band bottom 0.13 eV above r²SCAN's, whose gap is 0.81 eV with the supercell's settings. Unless it is said below, a deep level stays put while those edges move, so its depth changes by that edge's shift.", "The defect's levels aren't settled, since the search for a trapped hole found only one that is spread over many atoms, whose depth this method can't give.", "What follows is what came out all the same, and none of it is settled. As the Fermi level rises through the gap, the defect's charge goes from 0 to −2. (0/−2) lies 1.03 eV above the valence-band top and 0.16 eV below the conduction-band bottom. It takes more than one electron at once, but there the charge −1 lies 0.07 eV higher, so near that a negative U isn't shown.", "At a charge of 0, it has 1 Al at 2.44 Å and 5 Ca at 2.95 to 2.98 Å, where P had 1 Al at 2.36 Å and 5 Ca at 2.91 to 2.97 Å. At a charge of −2, it has 1 Al at 2.44 Å and 4 Ca at 2.96 Å, where P had 1 Al at 2.36 Å and 4 Ca at 2.91 to 2.97 Å.", "Formation energy, not settled: 0.11 eV with the Fermi level in mid-gap (0.11 eV at the valence-band top and −0.20 eV at the conduction-band bottom), under the conditions of growth that favour the defect most, with chemical potentials, counted from the elements at 0 K, of −0.42 eV for As and −0.41 eV for P, in equilibrium with solid CaP from the Materials Project and solid CaAs from the Materials Project. Where the energy is below zero, the defect would form until it had moved the Fermi level. These energies put the crystal 12 meV per atom above its competing phases of other formulas, which is within the functional's error, so it is taken as level with them, which narrows the chemical potentials' range or fixes them.", "At a charge of −2 the defect can capture a hole from the valence-band top, which frees 0.97 eV. Its luminescence isn't settled, since with the atoms held the charge of −1 didn't stay on the defect, so these numbers are only for information. The atoms then move, by 2.8 amu^½ Å in mass-weighted distance, and give 0.42 eV to phonons, so the emission peaks at 0.54 eV. Of that relaxation, 0.04 eV is the correction for the cell's size, mostly for the ions' polarisation beyond it. The motion and its forces are only those within the cell. By the forces that set off that motion, the phonons' mean energy is 33 meV, and so the Huang–Rhys factor is 13. That makes the band 0.28 eV wide at half its height in the cold, and 0.37 eV at 300 K. The two states' parabolas cross 0.17 eV up, which is the classical barrier to capture without light. Any error in HSE06's gap passes into these energies. This capture is at the level (−1/−2), 0.97 eV above the valence-band top and 0.23 eV below the conduction-band bottom. That isn't among the levels above, since the state at a charge of −1 misses being stable by 0.07 eV where it comes nearest. In that state, with one unpaired electron and 61% of the atoms' spin on two P, it has 1 Al at 2.44 Å and 3 Ca at 2.96 Å, where P had 1 Al at 2.36 Å and 3 Ca at 2.91 to 2.94 Å.", "That near the conduction-band bottom, and at so high a charge, (0/−2) may not lie in the gap at all, given the error of the correction for the cell's size.", "The remaining notes are on the crystal's structure and ground state.", "At its size, the gap in r²SCAN is typically 20 to 40% too narrow, by our tests, and can be under half the real one."], "on_the_method": {"known_error": "This sort of defect wasn't checked systematically, but donors' levels deeper than 0.1 eV were 0.4 eV from measured ones on average, and anion vacancies' 0.6 eV; formation energies were 0.5 eV off for Schottky and Frenkel pairs, nearly all in halides, and a like calculation of neutral oxygen vacancies was 0.8 eV off."}}, "run_times": {"this_property": ["Our DFT code, r²SCAN single point (26 atoms, 20 k-points): 8 s on 4 vCPUs (AMD EPYC).", "Our DFT code, HSE06 single point with band energies (26 atoms, 32 k-points, bands at 2 k-points): 3.2 min on 32 vCPUs (AMD EPYC).", "Our DFT code, r²SCAN single point with band energies (26 atoms, 63 k-points, bands at 4 k-points): 7 s on 16 vCPUs (AMD EPYC).", "Our DFT code, r²SCAN DFPT Γ-point phonons, permittivity and Born charges with their ground state (26 atoms, 48 k-points, 144-point k-mesh for the density and further k-points of its own for the field's response): 5.3 min on 16 vCPUs (AMD EPYC).", "pydefect, finite-size charge corrections, 18 runs: 2 to 4 s each on 4 vCPUs (AMD EPYC), summing to 47 s.", "Its runs, timed or not, include those on the perfect crystal, and any on an element, but not those behind its hull of competing phases."]}}